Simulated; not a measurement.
{"formula": "CoPO4", "space_group": "Pc", "property": "magnetic ground state among collinear orders", "method": {"name": "r²SCAN+U (U = 2.3 eV on Co)", "program": "dft", "known_error": "On oxides and halides with a U in our tests, it told rightly whether a magnet has a net moment or is an antiferromagnet in 158 of 184, missed measured ordered moments by 0.3 μB on average, and gave an order to 10 of 11 that really have none. Its competing phases and elements may have used any of our builds. Put on one zero, their energies agreed within 0.13 meV per atom in nine of ten, but about one magnetic run in fifty ended in another state."}, "notes": ["The moments are spins alone, and a site's is that within a sphere whose radius is about 0.4 of its atom's shortest bond.", "A label such as Co1 counts that element's sites, in the structure's order.", "In our tests on oxides, the gap in r²SCAN with a U missed measured ones by 0.5 eV on average, and was about as often too wide as too narrow."], "caution": "Some of these results are doubtful; see the notes after them.", "structure": {"cell": {"a": 8.161, "b": 5.294, "c": 8.251, "beta": 104.73}, "sites": [["Co", "2a", 0, 0.2032, 0], ["Co", "2a", 0.4977, 0.3015, 0.6741], ["P", "2a", 0.3659, 0.1992, 0.2967], ["P", "2a", 0.8732, 0.2987, 0.6224], ["O", "2a", 0.1978, 0.2136, 0.1651], ["O", "2a", 0.3394, 0.282, 0.4665], ["O", "2a", 0.4373, 0.0711, 0.8163], ["O", "2a", 0.4957, 0.3707, 0.243], ["O", "2a", 0.7074, 0.1983, 0.6521], ["O", "2a", 0.847, 0.4309, 0.0529], ["O", "2a", 0.9311, 0.1303, 0.496], ["O", "2a", 1.0129, 0.2963, 0.7888]], "relaxed_in": "r²SCAN+U (U = 2.3 eV on Co)", "starting_structure": "a calculated one from the Alexandria database"}, "values": {"magnetic_order": "antiferromagnetic", "kind_of_order_is_decided_in_this_method": true, "net_moment_μB_per_formula_unit": 0.0, "site_moments_μB": {"Co1": [2.9, -2.9], "Co2": [2.9, -2.9], "O1": [0.11, -0.11], "O2": [0.11, -0.11], "O3": [0.13, -0.13], "O4": [0.14, -0.14], "O5": [0.1, -0.1], "O6": [0.12, -0.12], "O7": [0.12, -0.12], "O8": [0.14, -0.14]}, "list_of_orders": [{"order": "the ground state's order (spins opposed in all of the Co1–Co2 pairs at 4.32 Å, none of the Co2–Co2 pairs at 4.63 Å, all of the Co1–Co1 pairs at 4.65 Å, all of the Co1–Co2 pairs at 4.74 Å and none at 4.77 Å)", "energy_meV_per_magnetic_atom": -19.0}, {"order": "spins opposed in none of the Co1–Co2 pairs at 4.32 Å, none of the Co2–Co2 pairs at 4.63 Å, all of the Co1–Co1 pairs at 4.65 Å, all of the Co1–Co2 pairs at 4.74 Å and none at 4.77 Å", "energy_meV_per_magnetic_atom": -17.0}, {"order": "spins opposed in all of the Co1–Co2 pairs at 4.32 Å, none of the Co2–Co2 pairs at 4.63 Å, all of the Co1–Co1 pairs at 4.65 Å, none of the Co1–Co2 pairs at 4.74 Å and all at 4.77 Å", "energy_meV_per_magnetic_atom": -14.7}, {"order": "parallel spins", "energy_meV_per_magnetic_atom": 0}]}, "ground_state": {"method": "r²SCAN+U", "program": "dft", "energy_above_hull_meV_per_atom": 74}, "notes_on_the_results": {"notes": ["By their coarse meshes of k-points, the list's energies can be several meV off.", "The crystal's relaxation moved far from the starting structure.", "Another structure of this formula, one from the Materials Project in space group Cmcm, lies 59 meV per atom below the crystal.", "Another structure of this formula, one from the Materials Project in space group Pnma, lies 52 meV per atom below the crystal.", "Spins are opposed in all of the Co1–Co2 pairs at 4.32 Å and in none of the Co2–Co2 pairs at 4.63 Å. The spins form (210) layers 1.6 Å apart, two up and two down.", "This is the lowest state found from 19 collinear starts. The list's distances and energies, per Co, are from rougher runs with fewer k-points, on the structure relaxed from parallel spins. With the full k-points, and relaxed only where that promised a gain, this state lies 19.0 meV per Co below parallel spins. Relaxing this order promised next to no gain, so its structure is the one to which the parallel start relaxed. The list leaves out further states, from −13.2 up.", "The electrons with a U may settle in several states, and this is the lowest that a search found in this cell."]}}